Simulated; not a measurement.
{"material": "amorphous LaAlO₃", "defect": "H in place of O", "method": "These results are calculated by density functional theory, in the hybrid HSE06 unless a key names another functional. The film is modelled by 6 periodic cells, with no surface, which were chosen from 8 for a low energy and a wide gap. First the learned potential PET-MAD-S 1.6 quenched them from the melt at about 60 K/ps, with springs to keep hot anions from pairing. r²SCAN then aged each by keeping whichever of over 100 local disturbances lowered it, and r²SCAN+rVV10 relaxed it to zero stress. Plain r²SCAN then relaxed its atoms once more. Each site is a random O atom of a cell. The film only relaxes about the defect, and isn't melted or annealed with it, so an impurity that was there during growth may be bonded otherwise. Our plane-wave PAW DFT code relaxed each charge at fixed volume and spin, first in r²SCAN (500 eV) from distorted starts and from the neighbouring charges' structures, and then in HSE06 (450 eV) from the best of those, at the k-point (¼, ¼, ¼), with Γ too for the band edges. Spin–orbit coupling and zero-point motion are left out. Charged cells have Kumagai and Oba's correction, and vertical levels that of Gake et al., both in our own code, with the film's dielectric constants from perturbation theory in r²SCAN, at Γ in one to three of its cells.", "known_error": "In our tests, mostly on vacancies, H and main-group guests in oxides and nitrides, a site's thermodynamic level in HSE06 moved by 0.05 eV in VASP at the same structures (root mean square), by 0.2 in a cell four times as large, and by 0.2 with 60% more starts, which moved a mean of six sites by 0.1. Most hardly moved, and a few by 1 eV or more. Those starts moved HSE06's vertical levels by 0.4 eV, and formation energies in both HSE06 and r²SCAN by 0.2, apart from two sites in Si₃N₄. Where we compared them, HSE06's gaps of such cells lay from about 1.5 eV under measured ones (SiO₂ and AlN) to about 1 over (Nb₂O₅), so whether a level near an edge is in a real film's gap isn't settled.", "check_against_measurements": "In HSE06, eleven vertical levels in amorphous oxides were 0.9 eV from measured absorption, photoemission and detrapping energies (root mean square), which misses our bar of 0.6, though an absorption also has the attraction that these leave out. The error in a change was 1.2 eV, against 2.1 for predicting none. HSE06's thermodynamic levels in two silicate glasses failed against redox potentials in melts: under 80% of pairs were in order, and changes were worse than predicting none. A melt compensates each charge and these cells don't, and the errors follow the defect's charge, by about 1 eV for each unit.", "definitions": "A level is the Fermi level at which two relaxed charges are equal in energy, whatever barrier lies between them. A vertical level keeps the atoms of its first charge, and has no attraction between electron and hole. Each method's edges are its own highest filled and lowest empty levels of the same cell with nothing added. They can be tail states, and they and the film's own traps can lie on the miscoordinated atoms that a fast quench leaves. U is the level at which a charge gains an electron less that at which it loses one. It is given only at sites where every carrier is on or beside the defect, so its mean needn't be the difference of the mean levels. A carrier counts as spread if under about half of it lies in a sphere of 15 atoms' volume. So small a cell can't hold a shallow, hydrogen-like state. A state with no unpaired electron is spin-restricted. Each method has its own state of each charge, which is the lowest that it found, except that one with a spread carrier has to be 0.7 eV lower to count, and one with a carrier trapped elsewhere 0.5 eV. Charges that weren't tried can be lower, as the film itself can trap further carriers. A bond is any contact within 0.45 Å of the covalent radii's sum that no third atom bridges at over 80°. Formation energies have the Fermi level at the method's own valence edge, and exchange atoms with H₂ molecules and O₂ molecules. They leave out what the glass itself gained, where undoing the defect shows a gain. An atom's spin or share is that in its Voronoi cell.", "charges_tried": ["+1", "0", "−1"], "site": "3 of 6", "place_angstrom": [2.11, 4.34, 3.9], "bonds_of_the_O_that_was_there_in_r2scan": "Al at 1.78, La at 2.43, La at 2.48, La at 2.59 Å", "the_host_cells_atoms_by_number_of_bonds_in_r2scan": {"Al": {"4": 19, "5": 2}, "La": {"6": 5, "7": 14, "8": 1, "9": 1}, "O": {"3": 23, "4": 38, "5": 2}}, "structure_before_relaxing_made_from_the_r2scan_host": {"lattice_angstrom": [[11.332, 0.289, -0.009], [0.288, 11.696, -0.043], [-0.014, -0.048, 11.391]], "positions_angstrom": {"Al1": [4.22, 6.89, 7.41], "Al2": [6.36, 9.76, 7.39], "Al3": [9.14, 10.61, 2.64], "Al4": [6.61, 5.69, 11.42], "Al5": [6.02, 2.15, 4.17], "Al6": [5.39, 3.03, 1.18], "Al7": [9.27, 9.07, 5.25], "Al8": [6.73, 0.78, 8.24], "Al9": [10.69, 9.24, 0.41], "Al10": [2.46, 10.74, 2.76], "Al11": [7.41, 11.11, 5.25], "Al12": [1.83, 2.21, 9.28], "Al13": [9.64, 5.77, 4.71], "Al14": [2.27, 3.76, 0.57], "Al15": [2.52, 9.67, 0.08], "Al16": [8.37, 2.14, 6.21], "Al17": [7.69, 10.4, 10.29], "Al18": [0.33, 8.42, 3.4], "Al19": [1.83, 5.72, 2.81], "Al20": [10.42, 1.6, 8.35], "Al21": [4.08, 7.48, 1.73], "La22": [7.16, 7.53, 2.71], "La23": [0.74, 7.24, 6.71], "La24": [10.28, 5.28, 1.05], "La25": [4.07, 8.84, 4.82], "La26": [1.41, 10.44, 8.62], "La27": [11.18, 1.09, 0.65], "La28": [5.16, 8.24, 10.09], "La29": [1.58, 6.44, 10.12], "La30": [5.7, 11.02, 2.06], "La31": [7.32, 6.85, 6.57], "La32": [8.86, 7.44, 9.9], "La33": [4.57, 4.0, 8.62], "La34": [3.71, 0.55, 6.22], "La35": [1.33, 3.65, 6.16], "La36": [4.19, 0.34, 10.24], "La37": [10.05, 4.83, 7.87], "La38": [11.36, 0.13, 5.2], "La39": [4.44, 5.01, 4.81], "La40": [2.5, 2.06, 3.14], "La41": [8.19, 2.7, 10.36], "La42": [8.75, 2.63, 3.09], "O43": [0.9, 5.41, 8.15], "O44": [11.14, 5.66, 5.6], "O45": [5.4, 5.62, 7.05], "O46": [6.68, 6.4, 9.81], "O47": [0.99, 8.23, 8.74], "O48": [1.59, 5.32, 1.06], "O49": [2.4, 3.65, 10.2], "O50": [7.17, 2.9, 5.22], "O51": [5.68, 11.31, 8.11], "O52": [2.44, 10.52, 6.48], "O53": [1.12, 2.66, 1.25], "O54": [5.78, 10.42, 5.69], "O55": [7.66, 9.73, 2.36], "O56": [4.38, 2.38, 4.61], "O57": [1.89, 9.23, 3.41], "O58": [7.91, 9.44, 6.34], "O59": [3.21, 10.84, 1.17], "O60": [9.77, 1.91, 5.15], "O61": [5.22, 8.37, 7.45], "O62": [3.37, 9.92, 9.95], "O63": [4.96, 8.77, 2.56], "O64": [3.75, 3.53, 1.46], "O65": [8.91, 7.47, 4.58], "O66": [0.89, 0.22, 2.89], "O67": [9.0, 2.55, 7.82], "O68": [10.5, 9.46, 2.22], "O69": [1.67, 1.52, 5.32], "O70": [3.71, 6.55, 9.04], "O71": [6.22, 3.98, 11.37], "O72": [3.38, 6.54, 3.02], "O73": [3.4, 4.09, 6.66], "O74": [10.83, 7.5, 11.33], "O75": [9.23, 0.47, 2.06], "O76": [9.17, 9.74, -0.37], "O77": [10.13, 1.41, 10.04], "O78": [1.7, 0.75, 10.23], "O79": [11.07, 11.86, 7.42], "O80": [11.04, 9.12, 5.07], "O81": [8.59, 5.1, 5.97], "O82": [5.89, 6.99, 4.61], "O83": [8.08, 6.33, 0.85], "O84": [9.42, 4.93, 10.08], "O85": [7.49, 0.6, 6.64], "O86": [9.46, 3.07, 0.93], "O87": [0.76, 9.86, 11.37], "O88": [0.43, 2.48, 8.23], "O89": [7.25, 9.23, 8.97], "O90": [6.58, 0.5, 3.95], "O91": [6.18, 2.37, 8.69], "O92": [3.1, 7.04, 6.08], "O93": [3.8, 11.29, 3.76], "O94": [7.56, 0.32, 9.71], "O95": [3.06, 8.03, 0.41], "O96": [5.42, 6.73, 0.87], "O97": [9.02, 10.65, 4.44], "O98": [5.25, 1.35, 0.69], "O99": [0.45, 6.73, 3.13], "O100": [9.46, 4.92, 3.2], "O101": [3.29, 1.79, 8.36], "O102": [9.52, 7.13, 7.76], "O103": [6.15, 10.3, -0.23], "O104": [6.32, 3.06, 2.68], "H105": [2.11, 4.34, 3.9]}}, "gap_in_hse06_ev": 5.32, "gap_in_r2scan_ev": 4.25, "levels": [{"charges": "+1/0", "above_valence_edge_in_hse06_ev": 4.81, "below_conduction_edge_in_hse06_ev": 0.51, "above_valence_edge_in_r2scan_ev": 3.94}, {"charges": "0/−1", "above_valence_edge_in_hse06_ev": 4.93, "below_conduction_edge_in_hse06_ev": 0.4, "above_valence_edge_in_r2scan_ev": 4.2}], "vertical_levels": [{"from_charge": "0", "to_charge": "+1", "above_valence_edge_in_hse06_ev": 3.73, "below_conduction_edge_in_hse06_ev": 1.59}, {"from_charge": "−1", "to_charge": "0", "above_valence_edge_in_hse06_ev": 3.55, "below_conduction_edge_in_hse06_ev": 1.77}], "u_by_charge_in_hse06_ev": {"0": 0.11}, "states_in_hse06": [{"charge": "+1", "unpaired_electrons": 0, "lowest_of_the_charges_tried_at_fermi_levels": "below 4.81 eV", "formation_energy_in_hse06_ev": 1.47, "formation_energy_in_r2scan_ev": 2.42, "correction_included_in_hse06_ev": 0.06, "bonds_of_the_added_H": "Al at 1.73, La at 2.63, La at 2.77 Å", "unpaired_electrons_tried_in_either_method": [0], "starts": {"HSE06": 1, "r²SCAN": 7}, "largest_force_ev_per_angstrom": 0.019, "relaxed_positions_of_atoms_that_moved_over_0.15_angstrom": {"La40": [2.56, 1.93, 3.09], "O98": [5.09, 1.36, 0.75], "H105": [1.96, 4.41, 3.72]}}, {"charge": "0", "unpaired_electrons": 1, "carriers": "on or beside the defect", "lowest_of_the_charges_tried_at_fermi_levels": "above 4.81 eV and below 4.93 eV", "formation_energy_in_hse06_ev": 6.28, "formation_energy_in_r2scan_ev": 6.36, "bonds_of_the_added_H": "Al at 1.72, La at 2.57, La at 2.66, La at 2.70 Å", "atoms_with_most_spin": [{"atom": "La40", "spin": 0.21, "from_the_added_atom_angstrom": 2.6, "bonds": "O at 2.35, O at 2.40, O at 2.43, O at 2.45, H at 2.57, O at 2.62, O at 2.76 Å"}, {"atom": "H105", "spin": 0.16}, {"atom": "La35", "spin": 0.12, "from_the_added_atom_angstrom": 2.7, "bonds": "O at 2.18, O at 2.29, O at 2.36, O at 2.47, H at 2.66, O at 2.78 Å"}], "unpaired_electrons_tried_in_either_method": [1], "starts": {"HSE06": 1, "r²SCAN": 12}, "largest_force_ev_per_angstrom": 0.029, "relaxed_positions_of_atoms_that_moved_over_0.15_angstrom": {"Al19": [1.83, 5.79, 2.68], "O52": [2.57, 10.45, 6.46], "O53": [1.28, 2.5, 1.13], "O73": [3.3, 4.14, 6.55], "O100": [9.3, 5.04, 3.17], "H105": [2.07, 4.49, 3.77]}}, {"charge": "−1", "unpaired_electrons": 0, "carriers": "on or beside the defect", "lowest_of_the_charges_tried_at_fermi_levels": "above 4.93 eV", "formation_energy_in_hse06_ev": 11.21, "formation_energy_in_r2scan_ev": 10.55, "correction_included_in_hse06_ev": 0.15, "bonds_of_the_added_H": "La at 2.21, La at 2.26, La at 2.36 Å", "other_minima": [{"uncorrected_energy_over_this_in_hse06_ev": 0.09, "unpaired_electrons": 2, "carriers": "some trapped elsewhere in the film"}], "unpaired_electrons_tried_in_either_method": [0, 2], "starts": {"HSE06": 2, "r²SCAN": 16}, "largest_force_ev_per_angstrom": 0.028, "relaxed_positions_of_atoms_that_moved_over_0.15_angstrom": {"Al19": [1.67, 5.54, 2.73], "La39": [4.63, 4.93, 4.9], "La40": [2.4, 2.24, 3.13], "O48": [1.57, 5.29, 0.83], "O49": [2.55, 3.59, 10.12], "O53": [1.34, 2.45, 1.01], "O72": [3.27, 6.35, 2.98], "O78": [1.7, 0.68, 10.08], "O99": [0.4, 6.76, 2.95], "O100": [9.23, 5.05, 3.19], "H105": [2.61, 4.29, 4.28]}}]}